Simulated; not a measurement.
{"formula": "Ca2RhVO6", "space_group": "P2_1/c", "property": "spin–orbit splittings at the band edges", "method": {"name": "r²SCAN with spin–orbit coupling", "program": "dft", "known_error": "In our tests on 11 semiconductors with no atom heavier than tellurium, r²SCAN's split-off energies were typically 5% under the measured ones (in Carrier and Wei, arXiv:cond-mat/0403409), while its gaps are usually too narrow, and its spin splittings have had only one test against measurement (Sakano et al., arXiv:1205.3005)."}, "notes": ["The bands, and so the gap, were made self-consistent with spin–orbit coupling, with no atom moved.", "The crystal has an inversion, which with time reversal keeps every level twofold, so no band's spins are split.", "Coordinates of k are in the reciprocal axes of the conventional cell."], "caution": "The crystal's structure or ground state is in some doubt; see the notes after the results.", "values": {"r²SCAN_gap_without_the_coupling_eV": 0.61, "r²SCAN_gap_with_the_coupling_eV": 0.6, "valence_top_at": "near k = (0.42, 0.37, −0.21)", "conduction_bottom_at": "near k = (0.02, 0, 0.4)", "valence_spin_splitting_meV": 0, "valence_spin_splitting_coefficient_α_eV_Å": 0, "conduction_spin_splitting_meV": 0, "conduction_spin_splitting_coefficient_α_eV_Å": 0}, "structure": {"cell": {"a": 5.304, "b": 5.432, "c": 9.218, "beta": 124.94}, "sites": [["Ca", "4e", 0.2372, 0.0518, 0.7489], ["Rh", "2a", 0, 0, 0], ["V", "2d", 0.5, 0, 0.5], ["O", "4e", 0.1717, 0.1963, 0.4588], ["O", "4e", 0.2617, 0.7158, 0.4557], ["O", "4e", 0.3425, 0.0188, 0.2596]], "relaxed_in": "r²SCAN", "starting_structure": "a calculated one from the Alexandria database"}, "ground_state": {"method": "r²SCAN", "program": "dft", "energy_above_hull_meV_per_atom": 62, "magnetic_order": "none"}, "notes_on_the_results": {"notes": ["Without the coupling, neither edge is a threefold level that lies clear of the other bands, so no split-off energy is given.", "The remaining notes are on the crystal's structure and ground state.", "In our tests on compounds of Rh, Ir, Pd, Pt or Au with oxygen or a halogen, so narrow a gap in r²SCAN was typically 45 to 65% narrower than HSE06's, which may itself be too wide."]}, "run_times": {"this_property": ["r²SCAN+SOC single point with band energies (20 atoms, 72 k-points, with a search for the band edges over many further k-points): 16 s on 16 vCPUs (AMD EPYC)."]}}